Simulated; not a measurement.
{"formula": "Rb2Bi2NpS6", "space_group": "C2/m", "property": "refractive index and optical absorption", "method": {"name": "r²SCAN+rVV10 by independent particles, moved to HSE06's gap, without excitons, local fields, phonons or spin–orbit coupling", "program": "dft", "known_error": "We have no test on magnets, and in our tests on 54 other crystals with direct gaps over 1.2 eV, it missed the refractive index measured below the gap by 3% on average."}, "notes": ["In a magnet one shift for all transitions is crude, and those within an ion's own shell, which colour many such crystals, are missing. With Bi and Np, spin–orbit coupling could lower the edge by anything from almost nothing to about 1.2 eV, and no value from this spectrum is corrected for that. If p, d or f levels of Bi and Np form a band edge, spin–orbit coupling mixes them, which can brighten a weak or forbidden transition, though not one that parity forbids, and can shrink the spread between polarisations. r²SCAN+rVV10 misplaces the f levels of Np, so the transitions from or to them are unreliable.", "Spin–orbit coupling, which is left out, splits a partly filled f shell, and may change the gap and this spectrum markedly.", "The onsets share the error of HSE06's gap. We have no test on such magnets, and in our tests on four magnetic dioxides of actinides HSE06 missed the measured gap by 0.3 eV on average.", "The remaining notes are on the crystal's structure and ground state.", "A partly filled 5f shell has several states in r²SCAN, and a calculation can end in one that is up to 0.1 eV per atom above the lowest, with another gap and another ranking of the magnetic orders.", "The ground state's moments on neptunium are the spins alone, without the orbital moments that spin–orbit coupling brings. The real moments on neptunium, and their order, may be quite different, or they may vanish.", "r²SCAN puts the filled 5f levels of neptunium too high and the empty ones too low, so the real gap may be much wider than r²SCAN's.", "With spin–orbit coupling a gap in r²SCAN+rVV10 is usually too narrow, so it needn't be nearer the real one than the gap without.", "r²SCAN+rVV10 can choose the wrong magnetic order, or give one to a crystal that really has none."], "structure": {"cell": {"a": 7.05, "b": 12.177, "c": 8.133, "beta": 107.47}, "sites": [["Rb", "4g", 0, 0.1713, 0], ["Bi", "4h", 0, 0.3326, 0.5], ["Np", "2c", 0, 0, 0.5], ["S", "4i", 0.2505, 0, 0.3059], ["S", "8j", 0.2274, 0.1611, 0.6943]], "relaxed_in": "r²SCAN+rVV10", "starting_structure": "a calculated one from the Alexandria database"}, "values": {"refractive_index_at_long_wavelengths": 2.43, "electronic_permittivity": 5.9, "refractive_index_at_589_nm": 2.59, "refractive_index_at_589_nm_by_polarisation": {"perpendicular to the ab plane": 2.35, "at 8° from b": 2.7, "at 8° from a": 2.7}, "birefringence_at_long_wavelengths": 0.27, "birefringence_at_589_nm": 0.352, "abbe_number": null, "onset_of_direct_absorption_at_1_per_μm_eV": 2.8, "onset_above_band_gap_eV": 0.49, "onset_of_direct_absorption_at_10_per_μm_eV": 3.69, "direct_absorption_at_589_nm_per_μm": 0, "efficiency_of_an_ideal_solar_cell_0.5_μm_thick_by_direct_absorption_percent": 6.6}, "ground_state": {"method": "r²SCAN+rVV10", "program": "dft", "energy_above_hull_meV_per_atom": 0, "magnetic_order": "antiferromagnetic"}, "notes_on_the_results": {"notes": ["Every transition is moved up by 0.96 eV, which makes the least direct gap 2.34 eV, as in HSE06. The band gap in HSE06 is 2.31 eV, and without phonons nothing is absorbed between the two.", "The transition across r²SCAN+rVV10's least direct gap is forbidden or nearly so: its Kane energy 2|p|²/m is under 0.01 eV. The first transition at that point whose mean Kane energy is 1 eV or more lies 1.40 eV higher.", "Direct absorption that is under 1 per μm, but can still matter in a thick piece, begins at the least direct gap of 2.34 eV.", "Some polarisation reaches 1 per μm at 2.56 eV, and at 3.64 eV all of them do, a spread of 1.08 eV. The first polarisation lies at 38° from a and the last nearly perpendicular to the ab plane, 87° apart. In between, the strongest absorption falls back to 0.58 per μm, at 2.72 eV.", "Up to 9 eV, the mean ε₂, smoothed by 0.1 eV, has a peak of 14 at 5.0 eV.", "The mean index rises by 0.1578 from 656 to 486 nm, for an Abbe number of 10.1, which doesn't count, since the crystal absorbs at or near those wavelengths.", "Sunlight (AM1.5G) offers 8.7 mA/cm² above the band gap of 2.31 eV, of which a film 500 nm thick on a mirror, with no reflection at its front, absorbs 3.6. With only the radiative loss of a perfect absorber with that gap, a film's efficiency would be 6.6%."]}, "run_times": {"this_property": ["HSE06 single point with band energies, 2 runs (22 atoms, 18 k-points, bands at 6 k-points, spin-polarised): 9.8 to 21 min each on 32 vCPUs.", "PBEsol+U single point, 2 runs (22 atoms, 4 k-points, spin-polarised): 48 to 56 s each on 4 vCPUs (Intel Xeon).", "PBEsol+U single point (22 atoms, 4 k-points, spin-polarised): 43 s on 16 vCPUs (Intel Xeon).", "PBEsol+U search for the lowest filling of the orbitals (22 atoms, 4 k-points, spin-polarised, light settings): 4.9 min on 4 vCPUs (Intel Xeon).", "r²SCAN+rVV10 single point with independent-particle optics, 2 runs (22 atoms, 72 k-points, spin-polarised): 12 min (1 k-point for the optics, 59 empty bands) and 1.8 h (140 empty bands, k·p interpolation between the k-points) on 16 vCPUs (Intel Xeon).", "Together these used 50 vCPU-hours."]}}